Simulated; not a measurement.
{"property": "core-level binding energies and their shifts (XPS)", "surface": "fluorinated monoclinic HfO₂(-111), with 18.3 F per nm²", "species": "MoOCl4 (tetrachlorooxomolybdenum), adsorbed whole. Its Mo is bonded to 1 F of the surface.", "structure_from": "r²SCAN+rVV10 in our DFT code relaxed it, after a search with a learned potential. It's the lowest structure found in which the adsorbate stays whole, and its reactions, which may lead lower, weren't searched for. In that functional it lies at -0.77 eV from the clean slab and the free adsorbate.", "series": ["Core levels after adsorption of compounds of Mo on fluorinated monoclinic HfO₂(-111), with 18.3 F per nm², changing the ligands", "Core levels after adsorption of MoOCl4 on monoclinic HfO₂(-111), changing how the surface is ended"], "slab": "The slab was cut from the bulk crystal, with 3 trilayers, of which the lowest is held. Some of the top layer's O were each exchanged for two F, at places that were sought with the learned potential PET-MAD and ranked in r²SCAN+rVV10. That layer is an oxyfluoride, with about a quarter of the F below the surface. Its back has the same ending, which is held too. Here its cell has 48 F, 36 Hf, 49 O, Mo and 4 Cl in all, on 1.31 nm², which makes 0.76 of the added species per nm². The clean face is metastable, as a rearranged form of a slab of 132 atoms lies about 2.0 eV lower in r²SCAN+rVV10.", "definition": "A binding energy is the energy that takes one electron out of that atom's core shell, with the other electrons relaxed and the nuclei held, as in the main line of an X-ray photoelectron spectrum (XPS). It counts from the clean face's vacuum level, with the substrate's own lines held where they are on the clean face, as spectra are aligned in practice. A measured spectrum counts from the sample's Fermi level, and so lies several eV lower, so it's the distances between the lines here, the substrate's included, that compare with one. A shift is this line less the other, so that a positive one is a higher binding energy. Its initial-state part is the change in the depth of the shell's Kohn–Sham level without a hole, and its final-state part is the rest, which is negative where the hole is better screened. Satellites, multiplets and vibrations are left out.", "method": "Plane-wave PAW DFT in VASP 6.6.1, in r²SCAN, HSE06 and PBEsol, all on that one structure, with a cutoff of 450 eV, real-space projectors, Gaussian smearing of 0.05 eV, the Γ point, and the Coulomb kernel cut off across the vacuum. The PAW files are F, Hf_sv_GW, O, Mo_sv and Cl_GW. Each energy is the difference of two self-consistent total energies, with and without the hole (ΔSCF). The hole is spherical and has no spin, and the rest of the core is frozen. The runs have no spin. The electron leaves the slab. Our own classical correction turns the thin slab, with a hole in every cell, into a thick solid with one hole. It treats the hole as a charge in a layered dielectric (after Komsa and Pasquarello, Phys. Rev. Lett. 110, 095505, 2013), whose permittivity is the slab's own answer to a field in r²SCAN. With a hole the bands' fillings are held, with few or no empty bands, so VASP's warnings of too few bands and of their order are expected. The energy is minimised until a step gains under 3 meV, or for at most 16 steps (twice, if those still gain over 30), in PBEsol from the ground state's orbitals, and then in each other functional from the last one's. That aims at the state which grows out of the ground state, though where the hole pulls an empty level down, electrons can drift into it. Charges are Bader's, from critic2, and count the hole's own. They're only a rough guide to a shift, since a hole makes its atom's basin swell, and the border between two atoms of one element moves easily. So a species' gain of Bader electrons overstates what the hole draws from the slab, most of all where its atom is bonded to the surface. A bond here is a distance within about 0.4 Å of the sum of two covalent radii.", "scale": "", "known_errors": "Our lab check was on OH, water and small molecules on oxides, half of them on TiO₂. r²SCAN missed 14 measured shifts between two lines of one element in one sample by 0.30 eV on average, or 11% of their mean size (HSE06 by 0.31 eV and PBEsol by 0.29 eV), and by 1.1 at most, and had the right sign in 14 of the 14 of 0.2 eV or more. It missed 4 distances between lines of unlike elements by 0.34 eV on average, or 0.16% (HSE06 by 0.26 eV and PBEsol by 0.53 eV), and by 0.5 at most. That met our own marks. It had no case like this one, with such a species on this sort of substrate, so these values' errors may be larger. A transition metal's own line in a compound is less sure: r²SCAN missed 6 measured shifts of Ti, Cr, Fe and Co between gases by 0.45 eV on average, or 18% (HSE06 by 0.30 eV). The scale of Mo and Hf is set in a metallic crystal, and carries over to other materials less well. On such scales r²SCAN's binding energies of gases were off from measurements by -0.1 to +0.1 eV for Sn, -1.2 to -0.3 eV for Ti, -1.1 to -0.3 eV for Cr, +0.3 to +0.4 eV for Fe and +0.2 to +0.9 eV for Co (at most 0.3%), and no other element was tested. A distance between such a line and another element's has that error too, and shifts between like compounds should be surer. On the molecules by which we chose the PAW files, r²SCAN's shifts differed on average from those of all-electron PySCF, whose whole core relaxes, by 0.17 eV for Mo (3%; 4 molecules; 0.04 eV in the final-state part alone), 0.09 eV for Cl (3%; 7 molecules; 0.03 eV in the final-state part alone), 0.03 eV for O (2%; 8 molecules; 0.05 eV in the final-state part alone), 0.03 eV for F (3%; 8 molecules; 0.01 eV in the final-state part alone) and 0.04 eV for Hf (2%; 3 molecules; 0.25 eV in the final-state part alone). In tests on a few insulators and semiconductors, a line moved by 0.03 eV on average and 0.16 at most with the holes twice as far apart, at the same coverage (21 holes, in PBEsol); by 0.03 eV on average and 0.10 at most with a thicker slab (9 holes, in PBEsol); by 0.01 eV on average and 0.08 at most with a finer k-mesh (15 holes, in PBEsol); by 0.03 eV on average and 0.13 at most with a cutoff of 600 eV and exact projectors (9 holes, in r²SCAN). Between our thin slabs of one compound, the distance of the substrate's own lines from each other varies by up to about 0.4 eV (0.7 in SrTiO₃). No shift of a surface species from a free molecule was checked against measurements, and such a one also has the error of the face's vacuum level. The lines are for this coverage, and include the field of the species in the other cells. In three PBEsol tests outside metals, a quarter of the coverage moved a line by 0.14 to 0.37 eV, or 14 to 27% of the species' change to the vacuum level. A line also depends on its structure: bonds 0.02 Å shorter moved one molecule's Hf 4f by 0.22 eV.", "substrate": {"about": "Its own lines are of a hole on one atom near the clean slab's middle, which is only 5 Å under its outermost atoms, moved by their initial-state shifts to the mean of that element's atoms there.", "binding_energy_eV": {"Hf 4f7/2": {"r²SCAN": 23.8, "HSE06": 23.9, "PBEsol": 23.3}, "O 1s": {"r²SCAN": 537.84, "HSE06": 537.95, "PBEsol": 537.83}}, "standard_deviation_of_those_atoms'_levels_in_r²SCAN_eV": {"Hf": 0.08, "O": 0.21}, "electronic_permittivity_in_the_slab's_middle_in_r²SCAN": 4.4, "change_of_the_vacuum_level_from_the_clean_face's_in_r²SCAN_eV": 0.25}, "lines": [{"line": "Mo 3d5/2", "atom": "Mo1", "which_is": "Mo in MoOCl4, bonded to O and 4 Cl, and to F of the surface", "atoms_like_it_with_itself": 1, "bond_lengths_ang": {"O": [1.65], "Cl": [2.28, 2.3, 2.3, 2.34], "surface F": [2.46]}, "height_over_the_clean_face's_outermost_heavy_atom_ang": 2.4, "doubt": "The functionals differ by over 1 eV, which is far more than usual.", "binding_energy_eV": {"r²SCAN": 239.12, "HSE06": 239.86, "PBEsol": 238.5}, "shifts": [{"from": "free MoOCl4's Mo bonded to O and 4 Cl", "eV": {"r²SCAN": -0.96, "HSE06": -0.92, "PBEsol": -1.03}, "initial-state_part_in_r²SCAN_eV": -0.11, "final-state_part_in_r²SCAN_eV": -0.85}], "in_r²SCAN": {"bader_charge_without_and_with_the_hole_e": [2.41, 2.06], "species'_gain_of_bader_electrons_with_the_hole": 0.06, "correction_for_the_hole's_images_already_included_eV": 3.0}}, {"line": "Cl 2p3/2", "atom": "Cl2", "which_is": "Cl in MoOCl4, bonded to Mo", "atoms_like_it_with_itself": 4, "bond_lengths_ang": {"Mo": [2.3]}, "height_over_the_clean_face's_outermost_heavy_atom_ang": 1.9, "binding_energy_eV": {"r²SCAN": 204.63, "HSE06": 204.69, "PBEsol": 204.6}, "shifts": [{"from": "free MoOCl4's Cl bonded to Mo", "eV": {"r²SCAN": -1.16, "HSE06": -1.15, "PBEsol": -1.21}, "initial-state_part_in_r²SCAN_eV": -0.28, "final-state_part_in_r²SCAN_eV": -0.88}], "in_r²SCAN": {"bader_charge_without_and_with_the_hole_e": [-0.42, 0.12], "species'_gain_of_bader_electrons_with_the_hole": 0.05, "range_of_the_like_atoms'_initial-state_shifts_from_this_one_eV": [-0.04, 0.11], "correction_for_the_hole's_images_already_included_eV": 2.96}}, {"line": "O 1s", "atom": "O3", "which_is": "O in MoOCl4, bonded to Mo", "atoms_like_it_with_itself": 1, "bond_lengths_ang": {"Mo": [1.65]}, "height_over_the_clean_face's_outermost_heavy_atom_ang": 4.0, "binding_energy_eV": {"r²SCAN": 538.0, "HSE06": 538.16, "PBEsol": 537.94}, "shifts": [{"from": "the substrate's own line", "eV": {"r²SCAN": 0.17, "HSE06": 0.21, "PBEsol": 0.1}, "initial-state_part_in_r²SCAN_eV": 0.45, "final-state_part_in_r²SCAN_eV": -0.28}, {"from": "free MoOCl4's O bonded to Mo", "eV": {"r²SCAN": -1.11, "HSE06": -1.06, "PBEsol": -1.18}, "initial-state_part_in_r²SCAN_eV": -0.22, "final-state_part_in_r²SCAN_eV": -0.89}], "in_r²SCAN": {"bader_charge_without_and_with_the_hole_e": [-0.65, -0.44], "species'_gain_of_bader_electrons_with_the_hole": 0.07, "correction_for_the_hole's_images_already_included_eV": 3.0}}, {"line": "F 1s", "atom": "F4", "which_is": "surface F bonded to Hf, and to Mo of the species", "atoms_like_it_with_itself": 1, "bond_lengths_ang": {"Hf": [1.94], "species Mo": [2.46]}, "height_over_the_clean_face's_outermost_heavy_atom_ang": 0.0, "binding_energy_eV": {"r²SCAN": 691.34, "HSE06": 691.33, "PBEsol": 691.21}, "in_r²SCAN": {"bader_charge_without_and_with_the_hole_e": [-0.71, 0.0], "correction_for_the_hole's_images_already_included_eV": 2.66}}], "agreement_of_the_functionals": {"shifts_whose_sign_they_agree_on": 4, "shifts_whose_sign_they_disagree_on": 0, "their_mean_span": "0.10 eV, or 12% of the shifts' mean size"}, "clean_face's_top_atoms'_binding_energies_in_r²SCAN_eV": ["F bonded to Hf, 0.0 Å deep: 690.96", "O bonded to 3 Hf, 1.9 Å deep: 538.40", "F bonded to 2 Hf, 0.9 Å deep: 692.22", "F bonded to 3 Hf, 1.4 Å deep: 693.89"], "structure": {"about": "In Å, with z along the outward normal. The atoms with lines are numbered, and the rest of the species and the slab's nearest atoms follow.", "cell_ang": [[11.87, 0.0, 0.0], [-4.945, 11.033, 0.0], [0.0, 0.0, 25.0]], "atoms": ["Mo1 0.00 0.00 0.00", "Cl2 2.05 -0.93 -0.45", "O3 -0.13 -0.36 1.60", "F4 0.09 0.52 -2.40", "Cl -2.03 1.03 -0.33", "Cl -0.94 -1.92 -0.95", "Cl 1.00 2.06 0.05", "Hf -0.31 -0.10 -4.20", "F 1.41 -1.28 -3.52", "F -1.26 2.12 -3.81", "F -2.41 -0.03 -3.30", "F 0.99 1.51 -4.88", "F 2.85 1.04 -2.95", "F 1.28 3.15 -3.19", "F -3.41 -2.67 -2.95", "O -1.16 -1.92 -4.30", "F 0.63 -4.22 -3.19"]}, "run_times": ["the ground state of a slab in VASP, in PBEsol and then r²SCAN and then HSE06, with its answer to a field (138 atoms): 4,911 s on 16 vCPUs (AMD EPYC).", "a core hole of a slab in VASP, in PBEsol and then r²SCAN and then HSE06, 4 runs (138 atoms): 2,916 to 5,671 s each on 16 vCPUs (AMD EPYC, Intel Xeon)."]}